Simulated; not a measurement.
{"formula": "TiNi5Sb", "space_group": "P4/mmm", "property": "electric field gradients and quadrupole couplings", "method": {"name": "r²SCAN", "program": "our DFT code", "known_error": "In our tests on 74 crystals, 83 quadrupole couplings of various elements lay typically 10% from the measured ones, and within 25% four times in five, though small ones can be far off."}, "notes": ["The gradients are for atoms at rest. Vzz is the tensor's principal value of largest size. A coupling is the size of eQVzz/h, for the isotope's tabulated quadrupole moment Q (Stone, IAEA, INDC(NDS)-0833, 2021). A site's number counts its element's sites in the structure's order.", "Spin–orbit coupling is left out, which can move the gradients at and beside Sb. In our tests it moved some heavy elements' by next to nothing, and Bi's in Bi₂Se₃ by over half."], "caution": "Some of these results are doubtful; see the notes after them.", "values": {"sites": {"Ti": {"Vzz_1e21_V_per_m2": -0.41, "asymmetry": 0.0, "isotope": "49Ti", "quadrupole_coupling_size_MHz": 2.43, "highest_NQR_line_MHz": 0.521}, "Ni1": {"Vzz_1e21_V_per_m2": -3.16, "asymmetry": 0.0, "isotope": "61Ni", "quadrupole_coupling_size_MHz": 12.4, "highest_NQR_line_MHz": 6.19}, "Ni2": {"Vzz_1e21_V_per_m2": 2.27, "asymmetry": 0.51, "isotope": "61Ni", "quadrupole_coupling_size_MHz": 8.88, "highest_NQR_line_MHz": 4.62}, "Sb": {"Vzz_1e21_V_per_m2": -4.48, "asymmetry": 0.0, "Vzz_axis": "along c", "isotope": "121Sb", "quadrupole_coupling_size_MHz": 58.8, "highest_NQR_line_MHz": 17.6}}}, "structure": {"cell": {"a": 3.592, "c": 7.189}, "sites": [["Ti", "1a", 0, 0, 0], ["Ni", "1c", 0.5, 0.5, 0], ["Ni", "4i", 0, 0.5, 0.2452], ["Sb", "1d", 0.5, 0.5, 0.5]], "relaxed_in": "r²SCAN", "starting_structure": "a guess, made by putting other elements into a known structure and scaling its cell"}, "ground_state": {"method": "r²SCAN", "program": "our DFT code", "energy_above_hull_meV_per_atom": 99, "magnetic_order": "none"}, "notes_on_the_results": {"notes": ["By Löwdin's projections, Sb's p orbital along the axis of Vzz holds 1.24 electrons, and the two across it 1.23 each on average. These counts move charge from anions to cations, so they compare only between sites with like neighbours, and to about 0.03 electron. In our tests an imbalance of under 0.2 electron followed the gradient poorly.", "The gradient at Ni1 and Ni2 is less sure than the known error says. In our repeats of gradients over 0.3 × 10²¹ V/m² that passed our other checks, our DFT code's and VASP's sizes differed by over a quarter at 17 of 48 sites of Ni and 12 of 44 of Ir, against 4% of all others.", "At Ti, Ni1 and Ni2, a coarser mesh of k-points may change the gradient by up to a quarter, or by 0.04 × 10²¹ V/m² where it is small."]}, "run_times": {"this_property": ["Our DFT code, r²SCAN single point with electric field gradients (7 atoms, 4,096 k-points): 27 s on 16 vCPUs (AMD EPYC).", "Our DFT code, r²SCAN single point with electric field gradients (7 atoms, 1,944 k-points): 30 s on 4 vCPUs (AMD EPYC).", "Our DFT code, r²SCAN single point (7 atoms, 968 k-points): 21 s on 4 vCPUs (AMD EPYC).", "Together these used 11 vCPU-minutes."]}}